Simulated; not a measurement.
{"material": "Al3Ir", "space_group": "P6_3/mmc (194)", "method": "Plane-wave PAW DFT in our DFT code, on a perfect, fully ordered crystal, which may really be disordered, or stable only at another pressure or temperature. The main method, r²SCAN, relaxed it at 0 K within its space group, and searched its primitive cell for a lower electronic or magnetic state. Its Fermi surface is in r²SCAN, PBEsol, LAK (the meta-GGA of Lebeda, Aschebrock and Kümmel), HSE06 and r²SCAN with spin–orbit coupling, all from that structure and any moments, with no further search. Spin–orbit coupling is left out unless it's named. The interpolated bands were cut into sheets at a row of energies, for a thermal mean at 295 K, and Chambers's formula was summed over the electrons' semiclassical orbits on them, without magnetic breakdown. Except in any section on phonons, the scattering isn't calculated. Every state is assumed to have either the same mean free path λ or the same relaxation time, whose size then cancels from the weak-field Hall coefficient. In PBEsol the sheets are the program's coarser ones, since the run with the usual ones failed. The Hall tensors for assumed scattering in PBEsol, at 295 K, and any bands' parts of them, come instead from further runs, in which our own code summed the weak-field limit of Chambers's formula over the sheets' triangles, with no orbits. Those sheets were cut at the usual accuracy, though in PBEsol without the program's optional refinement.", "definitions": "The Hall tensor R is that of E = (R B) × J, and is negative for electrons. Its mean is a third of its trace. The Hall density is 1/|eR|, from that mean, and counts the carriers only for a single round pocket. ρλ is the resistivity times an equal path, and its mean is that of the mean conductivity. The Hall mobility is the size of the mean R over the mean resistivity, so in an anisotropic metal it mixes directions. It's left out where the anisotropy is extreme, or puts it above the mobility for every choice of axes. The ballistic conductance is per area of the named plane. x lies along a, y in the plane of a and b, and z at right angles to both.", "tests": "Our tests, as shares of a Hall tensor's largest component (or of 0.5e-10 m³/C, if that is more), for assumed scattering: in the main method, finer meshes and sheets moved about 4,000 metals' tensors at 0 K by a median 0.3%, about one in 100 by over 10%, and the worst by 56%. Our own sum over the triangles stands in for the orbits where the usual sheets failed, where ρλ differs over tenfold between directions, or where the tensors at 0 and 295 K lie very far apart. In PBEsol, VASP with BoltzTraP2 repeated 131 cells of up to 8 atoms within a median 2.5% for equal paths and 5% for equal times, though a tenth were over about 20% off, and the worst 73%. The finer settings moved the mean transverse magnetoresistance at 100 T nm by a median 0.3% of itself and up to 20%, where it's over 0.001%. HSE06's k-mesh is twice as coarse as the others', and neither it nor the phonons' meshes were tested.", "lab_check": "Our Hall coefficients missed their lab check, which was fixed beforehand for equal paths. In 15 nonmagnetic compounds at room temperature, two of them silicides and none an aluminide, the main method's differed from the measured ones by a median 59%, with one sign wrong, and 5 of 14 elements' signs were wrong too. For equal times the compounds' differed by 57%, with no sign wrong. With the phonons' own scattering they differed by 39%, with no sign wrong, in the 14 that gave a value. Most of the measurements are of films or were read off figures, and three doubtful ones were left out. Other studies of three of our worst misses, which we looked for only afterwards, differ from those used by up to tenfold and lie nearer to ours, so these figures may overstate our errors up to twofold.", "series": ["The Al–Ir system: Hall coefficients"], "doubts": ["Some of these results are doubtful; see the notes after them."], "with_the_phonons'_scattering": {"method": "The linearised Boltzmann equation was solved at 295 K, at each functional's own 0 K lattice and without spin–orbit coupling, with harmonic phonons and their couplings from density-functional perturbation theory. It leaves out thermal expansion, anharmonicity, defects and all other scattering. The mean free path is ρλ over the resistivity, averaged over three axes.", "by_method": {"r²SCAN": {"Hall_coefficient_1e-10_m3_C": {"field along a": 22.9, "field along c": 33.0, "mean": 26.3}, "resistivity_uohm_cm": {"along a": 23.7, "along c": 31.4, "mean": 25.8}, "mean_free_path_nm": 11.8, "Hall_mobility_cm2_V_s": 100.0, "cell_lengths_A": [4.272, 4.272, 7.746]}}, "the_resistivity's_lab_check": "This method missed its lab check. At room temperature the main method differed from the measured phonon-limited resistivities of 10 compounds by a factor of 1.6 on average (7 too low). Studies of one compound can differ by 70%. It differed from 16 less certain values, most of which include defects' resistance, by a factor of 1.9 on average (15 too low)."}, "Hall_coefficient_at_295_K_for_assumed_scattering_1e-10_m3_C": {"r²SCAN": {"equal_mean_free_paths": {"field along a": -2.28, "field along c": 10.7, "mean": 2.06}, "equal_relaxation_times": {"field along a": 10.1, "field along c": 21.9, "mean": 14.1}}, "PBEsol": {"equal_mean_free_paths": {"field along a": -1.18, "field along c": 11.8, "mean": 3.16}, "equal_relaxation_times": {"field along a": 7.25, "field along c": 17.4, "mean": 10.6}}, "LAK": {"equal_mean_free_paths": {"field along a": -2.3, "field along c": 10.4, "mean": 1.93}, "equal_relaxation_times": {"field along a": 10.2, "field along c": 21.9, "mean": 14.1}}, "HSE06": {"equal_mean_free_paths": {"field along a": -2.64, "field along c": 10.1, "mean": 1.61}, "equal_relaxation_times": {"field along a": 10.6, "field along c": 22.7, "mean": 14.6}}, "r²SCAN with spin–orbit coupling": {"equal_mean_free_paths": {"field along a": -2.4, "field along c": 11.0, "mean": 2.06}, "equal_relaxation_times": {"field along a": 10.2, "field along c": 20.5, "mean": 13.6}}}, "its_mean_for_equal_paths": {"sign": "All 5 methods with a value have it positive, though they share that assumption.", "range_across_methods_1e-10_m3_C": 1.55, "as_percent_of_their_mean_size": 72.0}, "from_that_mean": {"r²SCAN": {"sign": "as of holes", "Hall_density_1e22_per_cm3": 3.03, "Hall_density_per_atom": 0.463, "Hall_mobility_for_each_nm_of_path_cm2_V_s": 0.746}, "PBEsol": {"sign": "as of holes", "Hall_density_1e22_per_cm3": 1.98, "Hall_density_per_atom": 0.302, "Hall_mobility_for_each_nm_of_path_cm2_V_s": 1.33}, "LAK": {"sign": "as of holes", "Hall_density_1e22_per_cm3": 3.24, "Hall_density_per_atom": 0.496, "Hall_mobility_for_each_nm_of_path_cm2_V_s": 0.697}, "HSE06": {"sign": "as of holes", "Hall_density_1e22_per_cm3": 3.88, "Hall_density_per_atom": 0.594, "Hall_mobility_for_each_nm_of_path_cm2_V_s": 0.559}, "r²SCAN with spin–orbit coupling": {"sign": "as of holes", "Hall_density_1e22_per_cm3": 3.04, "Hall_density_per_atom": 0.464, "Hall_mobility_for_each_nm_of_path_cm2_V_s": 0.731}}, "by_band_in_r²SCAN_for_equal_paths": {"about": "The bands near the Fermi level, upwards in energy, but for those with next to no part. Two that a screw axis sticks together on a face of the zone count as one.", "bands": [{"percent_of_the_conductivity": 0.0, "part_of_the_mean_Hall_coefficient_1e-10_m3_C": 0.009}, {"percent_of_the_conductivity": 48.0, "part_of_the_mean_Hall_coefficient_1e-10_m3_C": 7.24}, {"percent_of_the_conductivity": 52.0, "part_of_the_mean_Hall_coefficient_1e-10_m3_C": -5.19}]}, "magnetoresistance": {"about": "The rise of the resistivity in a field, in % and to no finer than 0.001, for equal paths. It depends only on the field times the path. A mean is over fields and currents along x, y and z. These values have no lab check.", "transverse_mean": {"r²SCAN": {"100 T nm": 0.4, "1000 T nm": 24.0}, "PBEsol": {"100 T nm": 0.55, "1000 T nm": 19.0}, "LAK": {"100 T nm": 0.4, "1000 T nm": 24.0}, "HSE06": {"100 T nm": 0.41, "1000 T nm": 25.0}, "r²SCAN with spin–orbit coupling": {"100 T nm": 0.54, "1000 T nm": 24.0}}, "longitudinal_mean": {"r²SCAN": {"100 T nm": 0.082, "1000 T nm": 3.1}, "PBEsol": {"100 T nm": 0.11, "1000 T nm": 4.2}, "LAK": {"100 T nm": 0.081, "1000 T nm": 2.9}, "HSE06": {"100 T nm": 0.077, "1000 T nm": 2.6}, "r²SCAN with spin–orbit coupling": {"100 T nm": 0.084, "1000 T nm": 3.2}}, "in_r²SCAN_at_100_T_nm": {"field along x": {"current along x": 0.12, "current along y": 0.44, "current along z": 0.36}, "field along y": {"current along x": 0.44, "current along y": 0.12, "current along z": 0.36}, "field along z": {"current along x": 0.39, "current along y": 0.39, "current along z": 0.01}}}, "Fermi_surface": {"r²SCAN": {"rho_lambda_1e-16_ohm_m2": {"along a": 34.6, "along c": 19.7, "mean": 27.6}, "mean_speed_1e5_m_s": 6.61, "ballistic_conductance_1e15_S_m2": {"(0001)": 0.338, "(10-10)": 0.235, "(11-20)": 0.237, "(10-11)": 0.257}}, "PBEsol": {"rho_lambda_1e-16_ohm_m2": {"along a": 30.3, "along c": 16.6, "mean": 23.8}, "mean_speed_1e5_m_s": 6.44, "ballistic_conductance_1e15_S_m2": {"(0001)": 0.396, "(10-10)": 0.264, "(11-20)": 0.271, "(10-11)": 0.3}}, "LAK": {"rho_lambda_1e-16_ohm_m2": {"along a": 34.6, "along c": 19.7, "mean": 27.6}, "mean_speed_1e5_m_s": 6.65, "ballistic_conductance_1e15_S_m2": {"(0001)": 0.338, "(10-10)": 0.235, "(11-20)": 0.237, "(10-11)": 0.257}}, "HSE06": {"rho_lambda_1e-16_ohm_m2": {"along a": 35.5, "along c": 20.9, "mean": 28.8}, "mean_speed_1e5_m_s": 7.14, "ballistic_conductance_1e15_S_m2": {"(0001)": 0.322, "(10-10)": 0.228, "(11-20)": 0.23, "(10-11)": 0.248}}, "r²SCAN with spin–orbit coupling": {"rho_lambda_1e-16_ohm_m2": {"along a": 35.5, "along c": 19.9, "mean": 28.1}, "mean_speed_1e5_m_s": 6.16, "ballistic_conductance_1e15_S_m2": {"(0001)": 0.335, "(10-10)": 0.229, "(11-20)": 0.233, "(10-11)": 0.252}}}, "at_0_K": {"Hall_coefficient_1e-10_m3_C": {"r²SCAN": {"equal_mean_free_paths": {"field along a": -2.4, "field along c": 11.1, "mean": 2.09}, "equal_relaxation_times": {"field along a": 10.1, "field along c": 21.9, "mean": 14.0}}}, "largest_change_of_a_component_with_finer_meshes_and_sheets_in_r²SCAN": {"equal_mean_free_paths": {"1e-10_m3_C": 0.009, "percent_of_the_largest_component": 0.1}, "equal_relaxation_times": {"1e-10_m3_C": 0.043, "percent_of_the_largest_component": 0.2}}}, "copper_calculated_likewise": {"Hall_coefficient_at_295_K_1e-10_m3_C": {"with_the_phonons'_scattering": {"r²SCAN": -0.399, "PBEsol": -0.389, "RPBE": -0.477}, "equal_mean_free_paths": {"r²SCAN": -0.357, "PBEsol": -0.358, "LAK": -0.35, "HSE06": -0.375}, "equal_relaxation_times": {"r²SCAN": -0.452, "PBEsol": -0.453, "LAK": -0.444, "HSE06": -0.472}}, "transverse_magnetoresistance_at_100_T_nm_percent": {"r²SCAN": 0.027, "PBEsol": 0.027, "LAK": 0.027, "HSE06": 0.028}}, "structure_in_r²SCAN": {"conventional_cell": {"lengths_A": [4.2718, 4.2718, 7.7455], "angles_deg": [90.0, 90.0, 120.0]}, "primitive_vectors_A": [[4.2718, 0.0, 0.0], [-2.1359, 3.6995, 0.0], [0.0, 0.0, 7.7455]], "fractional_sites": [["Al", 0.0, 0.0, 0.25], ["Al", 0.0, 0.0, 0.75], ["Al", 0.3333, 0.6667, 0.5798], ["Al", 0.6667, 0.3333, 0.0798], ["Al", 0.6667, 0.3333, 0.4202], ["Al", 0.3333, 0.6667, 0.9202], ["Ir", 0.3333, 0.6667, 0.25], ["Ir", 0.6667, 0.3333, 0.75]]}, "notes_on_the_results": {"doubts": ["For a field along at least one axis, the Hall coefficient's sign depends on the scattering.", "In r²SCAN its bands' parts of the mean Hall coefficient for equal paths nearly cancel, so unequal scattering could change even its sign."]}, "run_times": ["r²SCAN relaxation of the crystal, with a search for lower electronic states, in our DFT code (8 atoms): 66 s on 16 vCPUs (AMD EPYC).", "r²SCAN Fermi sheets at 295 K, with their orbits in a magnetic field, in our DFT code (8 atoms): 232 s on 16 vCPUs (Intel Xeon).", "r²SCAN Fermi sheets at 0 K, with their orbits in a magnetic field, in our DFT code, 2 runs (8 atoms): 14 to 35 s each on 16 vCPUs (Intel Xeon).", "Fermi sheets and their orbits in our DFT code, with no result as it ran out of memory: 142 s on 16 vCPUs (AMD EPYC).", "PBEsol Fermi sheets at 295 K, with their orbits in a magnetic field, in our DFT code (8 atoms): 20 s on 16 vCPUs (Intel Xeon).", "LAK Fermi sheets at 295 K, with their orbits in a magnetic field, in our DFT code (8 atoms): 241 s on 16 vCPUs (Intel Xeon).", "HSE06 Fermi sheets at 295 K, with their orbits in a magnetic field, in our DFT code (8 atoms): 279 s on 16 vCPUs (Intel Xeon).", "r²SCAN with spin–orbit coupling Fermi sheets at 295 K, with their orbits in a magnetic field, in our DFT code (8 atoms): 128 s on 16 vCPUs (AMD EPYC).", "r²SCAN phonons and their Hall coefficient, in our DFT code (8 atoms): 997 s on 32 vCPUs (AMD EPYC 9755).", "PBEsol Fermi sheets at 295 K, for the sum over their triangles, in our DFT code (8 atoms): 12 s on 16 vCPUs (AMD EPYC)."]}